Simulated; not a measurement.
{"material": "amorphous SiO₂/largely crystalline HfO₂ with an oxide layer of 75% Sr and 25% Nd", "family": "dipole layers between amorphous silica and largely crystalline hafnia", "design": {"dopant": "Nd", "codopant": "Sr", "share": 75}, "added_cations_1e14_per_cm2": {"Nd": 1.81, "Sr": 5.44}, "method": "Learned potentials made this structure. NEP89 quenched the two films, and PET-MAD relaxed them, and then, with every mass set to 25 u, melted the middle of the stack at 5000 K, held it at 3200 K for 4.5 ps, cooled it to 1400 K in 9 ps and then to 100 K, and relaxed it. r²SCAN in our DFT code at 500 eV (PAW, Γ point, dipole correction) then relaxed it for up to 12 steps, towards 0.12 eV/Å. Atoms tagged 0 stayed where the potentials put them, and those tagged 2 moved as one body. The undoped stacks' and crystalline oxides' values were calculated beforehand in our DFT code, with the same PAW files. A threshold shift is the vacuum step of a blank, which is the same stack with a layer of HfO₂, less this stack's. The learned potential is poor for open 4f shells, so it melted La in place of Nd, and only the DFT relaxation tells the two apart. There Nd is trivalent, with its 4f electrons held in the core, so their levels are left out of the gap.", "check_against_measurements": "This method missed its check: for six elements, differences between mean shifts were 0.32 V off, where 0.25 was allowed and predicting no change gives 0.44. That supports a large change's direction, and not its size. The other quantities are unchecked. No measured shift was compared for Nd. Measured with Sr alone, in other stacks: the most negative of five caps of unknown dose (Kirsch et al., Applied Physics Letters, 2008), whose shifts were 0.25 to 0.6 V in size (Sivasubramani et al., VLSI Symposium 2007).", "limits": "There is no silicon channel, gate metal or fixed charge, and the layer was put at the interface by hand. The potentials have no explicit long-range electrostatics. PET-MAD's energies favour large dipoles more than r²SCAN's do, so it probably exaggerates differences between layers. The slab's free faces can set its gap. The melt's height is fixed by an assumed volume for each oxide, which the added thickness mostly repeats.", "note": "This is one small glass. Its step scatters from glass to glass by 0.6 to 1.2 V, depending on the layer, so only the mean of many is a prediction. A state's shares are as our DFT code divides it among the atoms, and another division would give other shares.", "caution": "Some of these results are doubtful; see the notes after them.", "zero_of_the_shifts": "The blank only adds HfO₂ to HfO₂, which should shift nothing, yet its vacuum step lies 0.26 ± 0.05 V from that of the stack with no layer, for an unknown cause. So the zero of these shifts is unsure by about that much, and those from the blank were mostly more negative than the measured ones.", "threshold_shift_of_all_cells_V": {"mean": -0.955, "standard_error": 0.083, "cells": 128, "mean_from_the_stack_with_no_layer": -0.69}, "r2SCAN": {"vacuum_step_hafnia_less_silica_eV": -0.956, "slab_gap_eV": 4.306, "highest_filled_state_shares": {"Si": 0.04, "O": 0.94, "Hf": 0.0, "Sr": 0.01, "Nd": 0.0}, "lowest_empty_state_shares": {"Si": 0.0, "O": 0.42, "Hf": 0.55, "Sr": 0.0, "Nd": 0.03}, "threshold_shift_V": -0.957, "largest_force_left_eV_per_angstrom": 0.07, "dopants": {"Nd": {"effective_coordination_number": 4.04, "oxygen_bond_angstrom": 2.315, "share_of_its_oxygens_on_Si": 0.67, "share_of_its_oxygens_on_Hf": 0.44}, "Sr": {"effective_coordination_number": 5.22, "oxygen_bond_angstrom": 2.535, "share_of_its_oxygens_on_Si": 0.81, "share_of_its_oxygens_on_Hf": 0.35}}, "Si_O_Si_bridges": 39, "oxygens_on_one_Si": 18, "O_O_bonds": 0}, "structure_from_the_learned_potentials": {"cell_angstrom": [10.5, 10.5, 29.0], "elements": "Si Si O O O O Si Si O Si Si Si O O Si O O O O O Si Si Si O Si Si O O Si Si O Si O O O O O Si Si O O O O O O O O O O O Si O Si O O O Si O O O Si O O O O O O O O Si Si O O O O O O O O Hf Hf O Hf Hf O O Hf O O Hf Hf O O O Hf O O O O O O O Hf O O Hf Hf Hf Hf O O Hf Hf O O O Hf Hf O O O O O O Hf O O Hf Hf O O O O Hf O O Hf O O O Hf O Hf O O O Sr Nd O O O Sr Sr Sr Nd Sr O O O O Sr", "tags": "01010001011101111101010101100000111011110001101110110101101000011001101012222211222222211221121212121111111222211221222111212212121221111122111111111111111111111", "positions_angstrom": [[0.085, 1.847, 6.157], [1.059, 8.189, 9.18], [5.733, 1.923, 8.819], [2.226, 7.659, 15.076], [9.48, 2.924, 5.525], [9.494, 8.159, 6.096], [8.336, 3.964, 6.152], [2.383, 10.312, 11.176], [6.788, 7.422, 5.867], [3.246, 2.807, 11.192], [6.869, 1.099, 9.606], [4.269, 0.83, 15.832], [6.843, 3.628, 5.578], [4.696, 2.645, 11.95], [5.262, 9.172, 10.539], [2.317, 1.432, 10.952], [8.572, 8.788, 10.336], [0.4, 0.626, 14.62], [8.656, 5.58, 6.048], [1.915, 9.977, 12.706], [0.212, 9.227, 6.448], [3.068, 6.241, 15.027], [4.4, 2.756, 8.424], [9.747, 9.895, 16.566], [8.275, 7.118, 6.528], [8.78, 7.386, 9.676], [1.569, 9.257, 10.299], [4.267, 8.167, 5.085], [3.259, 9.254, 5.836], [3.869, 7.798, 8.204], [1.657, 8.867, 5.724], [5.261, 3.991, 5.839], [10.024, 2.044, 16.571], [9.868, 3.43, 9.932], [10.09, 8.83, 13.545], [4.216, 2.88, 5.214], [3.963, 10.031, 11.037], [9.659, 0.74, 15.692], [8.021, 5.339, 12.06], [3.652, 3.354, 9.708], [1.594, 2.156, 5.608], [10.28, 0.24, 5.961], [2.362, 7.375, 8.632], [4.75, 7.931, 9.58], [7.131, 2.872, 16.092], [8.092, 7.309, 8.149], [8.321, 1.424, 9.021], [10.093, 0.645, 12.174], [6.945, 1.488, 11.217], [3.715, 9.208, 7.406], [6.957, 1.791, 14.954], [9.411, 4.783, 12.652], [5.203, 6.975, 5.764], [5.696, 0.768, 14.962], [8.313, 3.641, 7.733], [8.28, 0.828, 14.821], [0.35, 10.197, 13.234], [0.012, 2.103, 7.758], [10.427, 7.111, 9.569], [4.516, 6.73, 7.204], [3.172, 1.799, 5.884], [5.078, 5.465, 5.139], [3.427, 1.845, 7.496], [6.89, 4.157, 11.494], [2.282, 3.787, 11.954], [3.462, 0.288, 5.328], [4.916, 3.97, 7.451], [4.282, 9.826, 16.531], [6.27, 10.087, 9.668], [9.313, 2.744, 8.626], [6.317, 2.74, 12.044], [0.502, 9.185, 8.066], [2.694, 0.768, 18.185], [4.308, 4.296, 22.102], [1.831, 2.541, 23.86], [4.64, 6.046, 23.914], [9.89, 2.539, 23.914], [1.832, 6.044, 23.86], [4.201, 2.302, 16.528], [9.354, 6.062, 18.346], [3.197, 9.543, 22.387], [7.08, 9.545, 23.858], [5.785, 7.792, 23.488], [0.534, 4.288, 23.489], [4.308, 0.794, 22.103], [1.78, 7.794, 21.901], [0.533, 7.79, 23.488], [8.006, 7.787, 18.264], [8.195, 9.513, 20.264], [0.536, 0.789, 23.49], [8.448, 9.542, 22.386], [0.049, 4.339, 18.106], [5.675, 2.613, 20.05], [9.56, 0.79, 22.102], [4.251, 2.594, 18.565], [7.03, 7.79, 21.901], [2.936, 9.556, 20.256], [1.831, 9.541, 23.86], [4.074, 5.974, 16.336], [7.082, 6.045, 23.861], [7.975, 4.342, 18.22], [5.344, 0.817, 18.411], [6.715, 4.361, 19.824], [2.785, 4.197, 18.23], [5.553, 6.033, 20.034], [1.465, 7.757, 19.73], [1.441, 4.296, 19.711], [3.197, 6.045, 22.387], [5.783, 0.792, 23.489], [4.639, 9.542, 23.914], [7.078, 2.541, 23.858], [4.278, 9.517, 18.585], [9.231, 9.372, 18.478], [9.891, 6.04, 23.912], [1.78, 4.292, 21.904], [1.918, 5.094, 14.893], [8.447, 2.539, 22.388], [8.448, 6.04, 22.386], [4.637, 2.546, 23.915], [5.709, 9.524, 20.059], [2.916, 2.537, 20.239], [2.796, 7.887, 18.245], [9.558, 4.288, 22.103], [8.19, 2.607, 20.218], [3.198, 2.545, 22.386], [7.03, 0.792, 21.902], [0.352, 6.033, 19.93], [5.782, 4.294, 23.49], [9.236, 2.708, 18.387], [7.028, 4.294, 21.904], [8.153, 6.037, 20.186], [1.78, 0.795, 21.902], [9.559, 7.791, 22.1], [6.707, 7.736, 19.822], [5.362, 4.369, 18.157], [2.854, 6.04, 20.138], [6.823, 0.819, 19.812], [8.151, 6.196, 10.658], [4.309, 7.794, 22.1], [9.89, 9.54, 23.913], [1.655, 0.801, 19.849], [4.092, 6.483, 13.774], [4.098, 6.079, 18.422], [5.316, 7.756, 18.258], [8.814, 5.967, 16.324], [0.42, 9.712, 19.576], [10.367, 6.53, 14.475], [6.773, 5.102, 16.025], [5.79, 8.556, 11.917], [0.371, 2.362, 19.584], [0.075, 7.744, 18.108], [5.142, 6.132, 11.781], [1.708, 9.432, 16.463], [8.046, 9.621, 12.348], [0.115, 2.945, 11.91], [1.853, 3.07, 16.094], [6.848, 2.626, 13.55], [8.3, 0.792, 18.356], [7.19, 6.066, 13.229], [3.005, 0.694, 14.88], [4.018, 9.013, 13.887]]}, "structure_after_r2SCAN": {"cell_angstrom": [10.5, 10.5, 29.0], "elements": "Si Si O O O O Si Si O Si Si Si O O Si O O O O O Si Si Si O Si Si O O Si Si O Si O O O O O Si Si O O O O O O O O O O O Si O Si O O O Si O O O Si O O O O O O O O Si Si O O O O O O O O Hf Hf O Hf Hf O O Hf O O Hf Hf O O O Hf O O O O O O O Hf O O Hf Hf Hf Hf O O Hf Hf O O O Hf Hf O O O O O O Hf O O Hf Hf O O O O Hf O O Hf O O O Hf O Hf O O O Sr Nd O O O Sr Sr Sr Nd Sr O O O O Sr", "tags": "01010001011101111101010101100000111011110001101110110101101000011001101012222211222222211221121212121111111222211221222111212212121221111122111111111111111111111", "positions_angstrom": [[0.085, 1.847, 6.157], [1.072, 8.206, 9.187], [5.733, 1.923, 8.819], [2.359, 7.857, 15.083], [9.48, 2.924, 5.525], [9.494, 8.159, 6.096], [8.336, 3.964, 6.152], [2.429, 10.344, 11.155], [6.788, 7.422, 5.867], [3.285, 2.842, 11.186], [6.883, 1.099, 9.572], [4.4, 1.032, 15.79], [6.843, 3.628, 5.578], [4.739, 2.699, 11.929], [5.306, 9.192, 10.508], [2.366, 1.464, 10.931], [8.599, 8.822, 10.316], [0.543, 0.78, 14.595], [8.656, 5.58, 6.048], [1.997, 10.038, 12.7], [0.212, 9.227, 6.448], [3.203, 6.446, 15.017], [4.4, 2.756, 8.424], [9.873, 10.14, 16.566], [8.275, 7.118, 6.528], [8.796, 7.409, 9.677], [1.597, 9.278, 10.302], [4.267, 8.167, 5.085], [3.259, 9.254, 5.836], [3.869, 7.798, 8.204], [1.657, 8.867, 5.724], [5.261, 3.991, 5.839], [10.161, 2.284, 16.515], [9.857, 3.443, 9.923], [10.162, 8.97, 13.556], [4.216, 2.88, 5.214], [4.008, 10.06, 10.995], [9.803, 0.961, 15.662], [8.082, 5.332, 12.073], [3.667, 3.388, 9.697], [1.594, 2.156, 5.608], [10.28, 0.24, 5.961], [2.362, 7.375, 8.632], [4.759, 7.945, 9.575], [7.282, 3.097, 16.001], [8.092, 7.309, 8.149], [8.333, 1.418, 8.988], [10.192, 0.753, 12.156], [6.95, 1.494, 11.181], [3.715, 9.208, 7.406], [7.096, 1.962, 14.92], [9.482, 4.771, 12.634], [5.203, 6.975, 5.764], [5.873, 0.907, 15.021], [8.313, 3.641, 7.733], [8.438, 1.031, 14.779], [0.444, 10.32, 13.234], [0.012, 2.103, 7.758], [10.443, 7.126, 9.586], [4.516, 6.73, 7.204], [3.172, 1.799, 5.884], [5.078, 5.465, 5.139], [3.427, 1.845, 7.496], [6.947, 4.189, 11.44], [2.318, 3.82, 11.95], [3.462, 0.288, 5.328], [4.916, 3.97, 7.451], [4.342, 10.048, 16.515], [6.302, 10.084, 9.606], [9.313, 2.744, 8.626], [6.362, 2.778, 11.988], [0.502, 9.185, 8.066], [2.797, 1.015, 18.16], [4.404, 4.553, 22.073], [1.927, 2.797, 23.83], [4.736, 6.302, 23.884], [9.986, 2.795, 23.885], [1.927, 6.3, 23.831], [4.328, 2.5, 16.498], [9.469, 6.312, 18.312], [3.293, 9.799, 22.357], [7.176, 9.801, 23.829], [5.881, 8.048, 23.459], [0.63, 4.544, 23.46], [4.404, 1.05, 22.074], [1.876, 8.05, 21.872], [0.629, 8.046, 23.459], [8.112, 8.041, 18.242], [8.294, 9.772, 20.235], [0.632, 1.045, 23.46], [8.544, 9.798, 22.357], [0.16, 4.589, 18.086], [5.779, 2.861, 20.018], [9.656, 1.047, 22.072], [4.365, 2.84, 18.534], [7.126, 8.046, 21.872], [3.037, 9.81, 20.229], [1.927, 9.798, 23.83], [4.247, 6.215, 16.297], [7.178, 6.301, 23.832], [8.084, 4.582, 18.166], [5.462, 1.055, 18.383], [6.835, 4.602, 19.79], [2.908, 4.438, 18.19], [5.66, 6.272, 19.992], [1.571, 8.006, 19.705], [1.56, 4.542, 19.67], [3.292, 6.302, 22.358], [5.879, 1.048, 23.46], [4.735, 9.798, 23.884], [7.174, 2.798, 23.829], [4.381, 9.767, 18.574], [9.339, 9.618, 18.46], [9.987, 6.296, 23.882], [1.876, 4.549, 21.874], [2.062, 5.296, 14.901], [8.543, 2.796, 22.358], [8.543, 6.296, 22.357], [4.733, 2.802, 23.886], [5.809, 9.776, 20.046], [3.023, 2.785, 20.208], [2.901, 8.126, 18.222], [9.654, 4.544, 22.074], [8.303, 2.873, 20.176], [3.293, 2.801, 22.357], [7.126, 1.048, 21.873], [0.468, 6.282, 19.9], [5.878, 4.55, 23.461], [9.356, 2.957, 18.344], [7.123, 4.55, 21.874], [8.258, 6.281, 20.155], [1.876, 1.051, 21.872], [9.654, 8.047, 22.07], [6.81, 7.987, 19.793], [5.49, 4.611, 18.11], [2.963, 6.284, 20.105], [6.935, 1.064, 19.78], [8.182, 6.251, 10.704], [4.405, 8.05, 22.071], [9.986, 9.796, 23.884], [1.758, 1.052, 19.824], [4.173, 6.675, 13.728], [4.216, 6.324, 18.399], [5.42, 8.015, 18.241], [8.941, 6.216, 16.302], [0.523, 9.963, 19.557], [10.502, 6.668, 14.453], [6.897, 5.293, 16.04], [5.872, 8.621, 11.886], [0.479, 2.6, 19.538], [0.184, 7.995, 18.086], [5.244, 6.199, 11.793], [1.811, 9.621, 16.456], [8.134, 9.732, 12.312], [0.196, 3.002, 11.858], [2.01, 3.242, 16.008], [6.916, 2.682, 13.476], [8.414, 1.045, 18.33], [7.254, 6.014, 13.279], [3.183, 0.934, 14.771], [4.139, 9.184, 13.871]]}, "notes_on_the_results": {"known_limit": "Where our DFT code holds a lanthanide's 4f shell in the core, it uses pslibrary's PAW files with an added f projector. That projector was set by agreement with VASP, so a repeat in VASP isn't wholly independent. "}, "run_times": ["melt and quench of 2 cells with the learned potential PET-MAD, 64 runs (161 atoms): 1,930 to 5,712 s each on 4 vCPUs (AMD EPYC, Intel Xeon).", "r²SCAN relaxation in our DFT code, 128 runs (161 atoms): 146 to 1,354 s each on 16 vCPUs (AMD EPYC, Intel Xeon).", "HSE06 single point in our DFT code, 4 runs (161 atoms): 535 to 1,103 s each on 16 vCPUs (AMD EPYC, Intel Xeon)."]}